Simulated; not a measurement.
{"formula": "InCr2F6", "space_group": "C2", "property": "orbital make-up of the electronic states", "method": {"name": "r²SCAN+U (U = 1 eV on Cr), with Löwdin's projections of the states", "program": "our DFT code", "known_error": "In our tests on eleven compounds of Cr to Ni, VASP's U, which acts on other orbitals than our DFT code's, gave the d states 1 to 9 points more of the valence edge, in one made the lowest empty state another band's, and moved the d states' centre up by up to 0.4 eV and the anion's p down by up to 0.6 in the five where those were compared, while another choice of orbitals often changes a share by 10 to 60% of itself."}, "notes": ["Our DFT code projects the states on free atoms' orbitals, made orthogonal by Löwdin's method, and our own script averages over energy, so counts and shares are approximate.", "A shell's centre is the mean energy of the middle 80% of its filled states, over all its element's atoms, and its marks are the means around their 10% and 90% points. Its count includes its share of the bonds, so a formally empty shell has one too.", "What a shell has below the lowest energy that is counted, as in the 2s bands of N, O and F, is left out, so its count can be short.", "Energies are from the valence-band top, and states are counted down to −12 eV, or −17 for In 5s. A shell may have gaps between its marks, so its centre is a mean and needn't be a level. Weight in a distant band can pull a mark far out, and the centre too.", "The U lowers the filled states of the shell that it acts on and raises the empty ones, so these figures depend on its size.", "The shares of the highest filled and the lowest empty state are means over any states that are degenerate with them. Those within 0.3 eV can differ, since a flatter band nearby can outweigh that state.", "The rest of the states lies in shells that aren't named, such as most elements' outer s, or in no orbital, as between the atoms. Most metals' empty p shells aren't projected on, so their neighbours' counts and shares take in part of that weight.", "These states are calculated without spin–orbit coupling, which would split In 5p.", "The remaining notes are on the crystal's structure and ground state.", "In our tests on five chlorides and bromides, the gap in r²SCAN with a U was up to 1.5 eV too narrow. We have tested no fluoride, whose gap may be several eV too narrow.", "r²SCAN+U can choose the wrong magnetic order, or give one to a crystal that really has none."], "caution": "The crystal's structure or ground state is in some doubt; see the notes after the results.", "values": {"filled_shells": {"In 5s": {"electrons_per_atom": 1.9, "centre_eV": -2.31, "lower_mark_eV": -6.6, "upper_mark_eV": -1.6}, "In 5p": {"electrons_per_atom": 0.4, "centre_eV": -5.82, "lower_mark_eV": -7.4, "upper_mark_eV": -2.0}, "Cr 3d": {"electrons_per_atom": 4.1, "centre_eV": -2.95, "lower_mark_eV": -7.2, "upper_mark_eV": -0.5}, "F 2p": {"electrons_per_atom": 5.6, "centre_eV": -6.04, "lower_mark_eV": -7.3, "upper_mark_eV": -4.6}}, "shares_within_0.3_eV_of_the_valence_band_top_percent": {"Cr 3d": 81, "F 2p": 12, "In 5s": 1, "In 5p": 1, "the rest": 5}, "shares_within_0.3_eV_of_the_conduction_band_bottom_percent": {"Cr 3d": 71, "F 2p": 17, "In 5p": 4, "In 5s": 1, "the rest": 7}, "shares_of_the_highest_filled_state_percent": {"Cr 3d": 81, "F 2p": 12, "In 5s": 2, "the rest": 5}, "shares_of_the_lowest_empty_state_percent": {"Cr 3d": 75, "F 2p": 14, "In 5p": 3, "the rest": 8}}, "structure": {"cell": {"a": 5.642, "b": 9.044, "c": 5.865, "beta": 91.29}, "sites": [["In", "2a", 0, 0, 0], ["Cr", "2b", 0, 0.3257, 0.5], ["Cr", "2b", 0, 0.662, 0.5], ["F", "4c", 0.1227, 0.49, 0.6835], ["F", "4c", 0.1374, 0.1841, 0.6997], ["F", "4c", 0.2029, 0.815, 0.6568]], "relaxed_in": "r²SCAN+U (U = 1 eV on Cr)", "starting_structure": "a calculated one from the Alexandria database"}, "ground_state": {"method": "r²SCAN+U", "program": "our DFT code", "energy_above_hull_meV_per_atom": 87, "magnetic_order": "antiferromagnetic", "kind_of_order_is_decided_in_this_method": false}, "notes_on_the_results": {"notes": ["The remaining notes are on the crystal's structure and ground state.", "The magnetic order is undecided, since the lowest states are too close to rank with confidence.", "The gap depends on the order: in r²SCAN+U and on the same k-points, another state, with a net moment of 7.0 μB per formula unit, has a gap that is 0.12 eV narrower.", "The electrons with a U may settle in several states, and this is the lowest that a search found in this cell."]}, "run_times": {"this_property": ["Our DFT code, r²SCAN+U single point with density of states (18 atoms, 80 k-points, 704-point k-mesh for the density of states, spin-polarised): 2.6 min on 16 vCPUs (AMD EPYC)."]}}